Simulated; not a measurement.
{"formula": "Na3SmBr6", "space_group": "R-3", "property": "point defect", "of": {"defect": "Ca on Sm's site"}, "method": {"name": "r²SCAN+rVV10 supercell at one k-point, searched from several starting structures in PBEsol, corrected for its size, and set against HSE06's band edges", "program": "VASP 6.6.1, with our DFT code for the band edges and the permittivity, and pydefect 0.10.1 for the correction", "known_error": "Twenty-four acceptors' levels were 0.26 eV from measured ones on average, and mostly too deep; formation energies were 0.5 eV off for Schottky and Frenkel pairs, nearly all in halides, and a like calculation of neutral oxygen vacancies was 0.8 eV off."}, "notes": ["Charges from +3 to −1 were calculated, in a supercell of 50 atoms whose images lie 10.8 Å apart. There, at one mean-value k-point, away from Γ, VASP relaxed 18 defect structures with PBEsol, and then, with r²SCAN+rVV10, the best at each charge that the defect held. A relaxation stops, often at its first step in the second functional, once it is predicted to gain under 4 meV more in the first or 8 meV in the second, and that gain is counted. One that runs out of steps may have up to 50 meV left. The size correction (after Kumagai and Oba) uses a static permittivity of 5.7 to 7.9 by axis.", "This Ca has no valence electron left to give once the defect's charge is −1, so at +1 the further holes are on the host's atoms. Only the nearest neighbours are listed, so longer bonds may be left out.", "The remaining notes are on the crystal's structure and ground state.", "Sm is calculated as trivalent, with its 4f electrons held in the core, so their moment and levels are left out. Its PAW file is pslibrary's, regenerated with an added f projector that was set by agreement with VASP.", "Sm's empty 4f level may really lie below the conduction band, and narrow the gap.", "The gap in r²SCAN+rVV10 is usually too narrow, unless a real 4f level lies inside it."], "caution": "Some of these results are doubtful; see the notes after them.", "structure": {"cell": {"a": 7.297, "c": 20.157}, "sites": [["Na", "3a", 0, 0, 0], ["Na", "6c", 0, 0, 0.3116], ["Sm", "3b", 0, 0, 0.5], ["Br", "18f", 0.0137, 0.3646, 0.252]], "relaxed_in": "r²SCAN+rVV10", "starting_structure": "a calculated one from the Open Quantum Materials Database"}, "values": {"stable_charges": null, "transition_levels": null, "formation_energy_with_fermi_level_at_valence_band_top_eV": null, "formation_energy_with_fermi_level_in_mid_gap_eV": null}, "ground_state": {"method": "r²SCAN+rVV10", "program": "our DFT code", "energy_above_hull_meV_per_atom": 38, "magnetic_order_without_4f_moments": "none"}, "notes_on_the_results": {"notes": ["The band edges are HSE06's, by our DFT code, 5.6 eV apart. Aligned by the mean electrostatic potential, HSE06's valence-band top lies 0.45 eV below r²SCAN+rVV10's, and its conduction-band bottom 0.29 eV above r²SCAN+rVV10's, whose gap is 4.85 eV with the supercell's settings. The 4f electrons of Sm are held in the core, so any band edge, level or trapping that they would bring is left out. Unless it is said below, a deep level stays put while those edges move, so its depth changes by that edge's shift.", "The defect's levels aren't settled, since at a charge of +3 and +2 the whole cell rearranged. Started from the same rearrangement, the perfect supercell gains nothing that matters in PBEsol, so the rearrangement is the defect's own, and reaches too far for this cell.", "The study goes on without counting those runs of the defect, so none of the numbers below is settled. That leaves no calculated state at a charge of +3 and +2, though one there may be stable. It may lie far lower, so any formation energy below may be far too high, and any charge beyond those that were calculated is a guess. As the Fermi level rises through the gap, the defect's charge goes from +1 to 0, then −1. (+1/0) lies 0.41 eV above the valence-band top and 5.18 eV below the conduction-band bottom. (0/−1) lies 0.81 eV above the valence-band top and 4.78 eV below the conduction-band bottom. A missing state could only deepen the acceptor level.", "At a charge of −1, it has 6 Br at 2.88 Å, where Sm had 6 Br at 2.85 Å. At a charge of 0, with one unpaired electron and 95% of the atoms' spin on two Br, it has 6 Br at 2.79 to 2.97 Å, where Sm had 6 Br at 2.85 Å, and lies 0.3 Å off the site. At a charge of +1, it has 6 Br at 2.73 to 3.16 Å, where Sm had 6 Br at 2.85 Å, and lies 0.6 Å off the site, and 2 Br atoms have moved 0.9 to 1.1 Å off their sites, and two Br have formed a bond of 2.29 Å.", "Formation energy, not settled: 0.23 eV with the Fermi level in mid-gap (1.80 eV at the valence-band top and −2.57 eV at the conduction-band bottom), under the conditions of growth that favour the defect most, with chemical potentials, counted from the elements at 0 K, of −4.72 eV for Ca and −5.43 eV for Sm, in equilibrium with Br₂ gas at 1000 K and 1 bar, solid NaBr from the Materials Project, solid SmBr₃ from the Materials Project and solid Na₆CaBr₈ from Alexandria. Where the energy is below zero, the defect would form until it had moved the Fermi level. The competing phases have Sm only as trivalent, so a real phase with another valence could raise the defect's least cost. These energies put the crystal 38 meV per atom above its competing phases of other formulas, so it is taken as level with them, which narrows the chemical potentials' range or fixes them.", "At a charge of 0 the defect can capture an electron from the conduction-band bottom, which frees 4.78 eV. Its luminescence isn't settled, since its levels aren't, so these numbers are only for information. The atoms then move, by 9.1 amu^½ Å in mass-weighted distance, and give 1.60 eV to phonons, so the emission peaks at 3.18 eV. Of that relaxation, 0.28 eV is the correction for the cell's size, mostly for the ions' polarisation beyond it. The motion and its forces are only those within the cell. By the forces that set off that motion, the phonons' mean energy is 18 meV, and so the Huang–Rhys factor is 89. That makes the band 0.40 eV wide at half its height in the cold, and 0.69 eV at 300 K. The two states' parabolas cross 1.6 eV up, which is the classical barrier to capture without light. Any error in HSE06's gap passes into these energies.", "At a charge of +3 and +2 at least one starting structure didn't settle, or rearranged the whole cell, and is left out.", "These further numbers aren't settled. States at a charge of +3 and +2 aren't counted, since the whole cell rearranged. If they are counted, then by r²SCAN+rVV10's own states, at +3, +2, +1, 0 and −1, (+3/0) lies 0.59 eV above the valence-band top, and the uncounted state at a charge of +2 misses being stable by 0.40 eV.", "The remaining notes are on the crystal's structure and ground state.", "Another structure of this formula, one built by analogy with a form of Na₃GdBr₆, in space group R3, lies 13 meV per atom below the crystal."]}, "run_times": {"this_property": ["Our DFT code, r²SCAN single point, 2 runs (10 atoms): 8 s (50 k-points) and 13 s (5×5×5 k-mesh) on 4 vCPUs (Intel Xeon).", "Our DFT code, r²SCAN single point with band energies, 4 runs (10 atoms): from 11 s (50 k-points, bands at 19 k-points) to 15 s (50 k-points, bands at 47 k-points) on 4 vCPUs (Intel Xeon), summing to 52 s.", "Our DFT code, HSE06 single point with band energies (10 atoms, 16 k-points, bands at 4 k-points): 45 s on 16 vCPUs (Intel Xeon).", "Our DFT code, r²SCAN DFPT Γ-point phonons, permittivity and Born charges with their ground state (10 atoms, 50 k-points, 72-point k-mesh for the field's response in a reduced basis, 256-point k-mesh for the sum of the electric susceptibility): 3.4 min on 16 vCPUs (Intel Xeon).", "pydefect, finite-size charge corrections, 23 runs: 2 to 4 s each on 4 vCPUs (AMD EPYC), summing to 55 s.", "Its runs, timed or not, include those on the perfect crystal, and any on an element, but not those behind its hull of competing phases."]}}